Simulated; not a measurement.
{"formula": "GaF2", "space_group": "C2/c", "property": "spin–orbit splittings at the band edges", "method": {"name": "r²SCAN with spin–orbit coupling", "program": "dft", "known_error": "In our tests on 11 semiconductors with no atom heavier than tellurium, r²SCAN's split-off energies were typically 5% under the measured ones (in Carrier and Wei, arXiv:cond-mat/0403409), while its gaps are usually too narrow, and its spin splittings have had only one test against measurement (Sakano et al., arXiv:1205.3005)."}, "notes": ["The bands, and so the gap, were made self-consistent with spin–orbit coupling, with no atom moved.", "The crystal has an inversion, which with time reversal keeps every level twofold, so no band's spins are split.", "Coordinates of k are in the reciprocal axes of the conventional cell.", "The remaining notes are on the crystal's structure and ground state.", "The gap of a halide in r²SCAN is typically 25 to 35% too narrow, by our tests."], "structure": {"cell": {"a": 12.691, "b": 4.897, "c": 5.381, "beta": 106.69}, "sites": [["Ga", "4c", 0.25, 0.25, 0], ["Ga", "4e", 0, 0.2469, 0.25], ["F", "8f", 0.1085, 0.1079, 0.9306], ["F", "8f", 0.2063, 0.4526, 0.681]], "relaxed_in": "r²SCAN", "starting_structure": "a calculated one from the Alexandria database"}, "values": {"r²SCAN_gap_without_the_coupling_eV": 3.04, "r²SCAN_gap_with_the_coupling_eV": 3.04, "valence_top_at": "zone-boundary point k = (1, 0, 0)", "conduction_bottom_at": "zone-boundary point k = (1, 0, 0)", "valence_spin_splitting_meV": 0, "valence_spin_splitting_coefficient_α_eV_Å": 0, "conduction_spin_splitting_meV": 0, "conduction_spin_splitting_coefficient_α_eV_Å": 0}, "ground_state": {"method": "r²SCAN", "program": "dft", "energy_above_hull_meV_per_atom": 96, "magnetic_order": "none"}, "notes_on_the_results": {"notes": ["Without the coupling, neither edge is a threefold level that lies clear of the other bands, so no split-off energy is given."]}, "run_times": {"this_property": ["r²SCAN+SOC single point with band energies (12 atoms, 60 k-points, with a search for the band edges over many further k-points): 13 s on 16 vCPUs (AMD EPYC)."]}}